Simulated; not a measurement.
{"formula": "PdCu2Zn5", "space_group": "I4/mmm", "property": "Bader charges", "method": {"name": "r²SCAN, with Bader's analysis of the density", "program": "our DFT code", "known_error": "In our tests on over 100 crystals, our DFT code's and VASP's mean charges of an element differed by 0.01 e in the median, and by about 0.3 e at most, in perchlorates, where our DFT code's match a calculation with all the electrons."}, "notes": ["A Bader charge is not an oxidation state: in a salt it's usually smaller, and in an alloy it also counts how the atoms share the space.", "Our own script averages the atoms' charges, and gives any maximum of the density on a bond between two like atoms of a non-metal or metalloid to those atoms.", "Electrons between the atoms, as in an electride, count as an atom's unless the density has a maximum there."], "structure": {"cell": {"a": 3.878, "c": 14.005}, "sites": [["Pd", "2a", 0, 0, 0], ["Cu", "4e", 0, 0, 0.2482], ["Zn", "2b", 0, 0, 0.5], ["Zn", "8g", 0, 0.5, 0.1322]], "relaxed_in": "r²SCAN", "starting_structure": "a calculated one from the Alexandria database"}, "values": {"mean_charges_e": {"Pd": -0.65, "Cu": -0.18, "Zn": 0.2}, "mean_basin_volumes_Å3": {"Pd": 17.6, "Cu": 12.7, "Zn": 12.5}}, "ground_state": {"method": "r²SCAN", "program": "our DFT code", "energy_above_hull_meV_per_atom": 15, "magnetic_order": "none"}, "run_times": {"this_property": ["Our DFT code, r²SCAN single point with Bader charges (8 atoms, 972 k-points): 24 s on 4 vCPUs (AMD EPYC)."]}}